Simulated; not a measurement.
{"property": "energy of a planar fault", "host": "Si", "host_structure": "diamond-cubic", "fault": "coherent twin boundary on (1 1 1)", "condition": "2×10²⁰ free holes per cm³", "series": ["The coherent twin boundary on (1 1 1) in diamond-cubic Si, by free carriers"], "definition": "The energy is the excess over the perfect crystal, for each unit of the fault's area. The carriers have a uniform background of opposite charge in place of dopants, in the neutral crystal's lattice. The smearing weakens their binding, and a deep level can draw only on the carriers of this short cell.", "method": "r²SCAN, with plane waves and PAW, in a periodic cell of 44 atoms with no vacuum, and two boundaries in its 69 Å. The stacking defines the structure, so none was searched for. The atoms and the cell relaxed along the normal, keeping the threefold symmetry. The plane waves faded out smoothly about a cutoff of 300 eV, with Gaussian smearing of 0.1 eV, and energies are taken to zero width. It was relaxed on 13×13×1 k-points, and its energy is on 26×26×2. The DFT code's search for lower electronic states ran on each final structure, and included magnetic ones. HSE06, PBEsol and LDA repeated it as single points on r²SCAN's structures, at 300, 300 and 300 eV. The structures were scaled by 0.998 for PBEsol and 0.992 for LDA, which brings the pure host to that functional's own volume. HSE06 took the coarser mesh, and its energies add r²SCAN's change from that to the finer one. There is no spin–orbit coupling, and no vibration or temperature. Neighbours are listed out to 2.88 Å, or to 1.22 times the nearest one's distance if that is more.", "known_errors": "Against measured intrinsic, I2 and single Shockley faults in 20 semiconductors, the median error was 10% (6 mJ/m²) in r²SCAN, 11% in HSE06, 18% in PBEsol and 29% in LDA. r²SCAN missed by a factor of 1.7 to 4.6 in ZnO, where it was low, and in GaN, InN, BeO, ZnS and ZnSe, where it was high. Other stackings' energies weren't checked. Cells half as long again moved 14 faults' energies by 1.2 mJ/m² (0.5%) on average, and at most by 9 (2.5%). The effect of strain or of carriers hasn't been checked against measurements.", "fault_energy_mJ_per_m2": {"r2SCAN": 17.6, "HSE06": 17.9, "PBEsol": 5.7, "LDA": 5.9}, "agreement": "The methods agree on the sign. They span 12.2, or 104% of their mean size.", "at_the_fault_r2SCAN": {"energy_for_each_cell_of_the_plane_meV": 14.1, "area_of_that_cell_ang2": 12.84, "on_the_coarser_mesh_mJ_per_m2": 17.0, "expansion_along_the_normal_ang": 0.025, "layers_by_cubic_or_hexagonal_stacking": "ccccchcccccccccchccccc", "nearest_inequivalent_atoms": [{"element": "Si", "height_ang": -5.12, "stacking": "cubic", "neighbours_ang": "4 Si at 2.358", "bader_charge_e": 0.0}, {"element": "Si", "height_ang": -4.33, "stacking": "cubic", "neighbours_ang": "4 Si at 2.357", "bader_charge_e": 0.01}, {"element": "Si", "height_ang": -1.98, "stacking": "cubic", "neighbours_ang": "4 Si at 2.358", "bader_charge_e": 0.01}, {"element": "Si", "height_ang": -1.19, "stacking": "hexagonal", "neighbours_ang": "3 Si at 2.359, 1 Si at 2.375", "bader_charge_e": -0.01}]}, "perfect_crystal_r2SCAN": {"space_group": "Fd-3m (227)", "unstrained_cell_to_which_the_indices_refer": {"a_ang": 5.444, "b_ang": 5.444, "c_ang": 5.444, "alpha": 90.0, "beta": 90.0, "gamma": 90.0}, "bulk_modulus_at_fixed_shape_and_sites_GPa": 97, "unstrained_gap_eV": 0.77, "atoms": [{"element": "Si", "neighbours_ang": "4 Si at 2.358", "bader_charge_e": 0.0}]}, "structure_r2SCAN": {"space_group": "P6_3/mmc (194)", "cell_ang": [[3.85, 0.0, 0.0], [1.925, 3.334, 0.0], [0.0, 0.0, 69.205]], "atoms_ang": ["Si 0.000 0.000 -0.025", "Si 0.000 0.000 2.332", "Si 3.850 2.223 3.119", "Si 3.850 2.223 5.476", "Si 1.925 1.111 6.263", "Si 1.925 1.111 8.620", "Si 0.000 0.000 9.406", "Si 0.000 0.000 11.763", "Si 3.850 2.223 12.550", "Si 3.850 2.223 14.905", "Si 1.925 1.111 15.696", "Si 1.925 1.111 18.070", "Si 3.850 2.223 18.862", "Si 3.850 2.223 21.216", "Si 0.000 0.000 22.003", "Si 0.000 0.000 24.360", "Si 1.925 1.111 25.146", "Si 1.925 1.111 27.504", "Si 3.850 2.223 28.290", "Si 3.850 2.223 30.647", "Si 0.000 0.000 31.434", "Si 0.000 0.000 33.791", "Si 1.925 1.111 34.578", "Si 1.925 1.111 36.935", "Si 3.850 2.223 37.722", "Si 3.850 2.223 40.079", "Si 0.000 0.000 40.865", "Si 0.000 0.000 43.222", "Si 1.925 1.111 44.009", "Si 1.925 1.111 46.366", "Si 3.850 2.223 47.153", "Si 3.850 2.223 49.507", "Si 0.000 0.000 50.299", "Si 0.000 0.000 52.673", "Si 3.850 2.223 53.464", "Si 3.850 2.223 55.819", "Si 1.925 1.111 56.606", "Si 1.925 1.111 58.962", "Si 0.000 0.000 59.749", "Si 0.000 0.000 62.106", "Si 3.850 2.223 62.893", "Si 3.850 2.223 65.250", "Si 1.925 1.111 66.037", "Si 1.925 1.111 68.394"]}, "notes_on_the_results": {"doubts": ["In HSE06 the DFT code warned of excitonic_instability. That is a numerical caution on a cell with little or no gap, and not a finding."]}, "run_times": ["r²SCAN relaxation of the perfect crystal, in the DFT code (2 atoms): 6 s on 8 vCPUs (AMD EPYC).", "r²SCAN relaxation of a fault, with single points of it and of the perfect crystal, in the DFT code (44 atoms): 160 s on 16 vCPUs (AMD EPYC).", "HSE06 single points on r²SCAN's structures, in the DFT code (44 atoms): 21 s on one H200.", "PBEsol search for the perfect crystal's volume, in the DFT code (2 atoms): 4 s on 8 vCPUs (AMD EPYC).", "PBEsol single points on r²SCAN's structures, in the DFT code (44 atoms): 75 s on 16 vCPUs (AMD EPYC).", "LDA search for the perfect crystal's volume, in the DFT code (2 atoms): 4 s on 8 vCPUs (AMD EPYC).", "LDA single points on r²SCAN's structures, in the DFT code (44 atoms): 76 s on 16 vCPUs (AMD EPYC)."]}